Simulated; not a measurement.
{"formula": "RbLi(BH4)2", "space_group": "Cmc2_1", "property": "dielectric response", "method": {"name": "r²SCAN perturbation theory, at 0 K", "program": "dft", "known_error": "In our tests against measurements, in r²SCAN, electronic permittivities of main-group and closed-shell compounds were typically 4% too high (65 crystals)."}, "notes": ["The indices and the reflectance, at normal incidence, hold well below the gap and above the vibrations, and the polarisability is by Clausius and Mossotti's relation. A single permittivity is a mean over directions, and the single index and the reflectance follow from the mean electronic permittivity. The principal indices are listed lowest first, and the birefringence is their spread.", "Tensors have x along a and y in the plane of a and b, and a Born tensor is that of the atom at its site's listed position, with a row for each direction of the field. An element's sites are numbered in the structure's order.", "The listed frequencies are harmonic, at Γ and transverse, with each degenerate set given once, and a negative one is imaginary. Stability away from Γ wasn't calculated.", "The remaining notes are on the crystal's structure and ground state.", "The gap in r²SCAN is typically 20 to 30% too narrow, by our tests."], "caution": "Some of these results are doubtful; see the notes after them.", "structure": {"cell": {"a": 4.5, "b": 14.2, "c": 7.838}, "sites": [["Rb", "4a", 0, 0.1269, 0], ["Li", "4a", 0, 0.3961, 0.0558], ["B", "4a", 0, 0.1881, 0.5843], ["B", "4a", 0, 0.4845, 0.7778], ["H", "4a", 0, 0.102, 0.5759], ["H", "4a", 0, 0.2218, 0.4412], ["H", "4a", 0, 0.4306, 0.3028], ["H", "4a", 0, 0.4692, 0.6246], ["H", "8b", 0.2191, 0.2133, 0.6648], ["H", "8b", 0.2239, 0.4505, 0.839]], "relaxed_in": "r²SCAN", "starting_structure": "a calculated one from the Materials Cloud three-dimensional crystals database, as copied in the data set Massive Atomic Diversity"}, "values": {"static_permittivity": null, "electronic_permittivity": 2.44, "ionic_permittivity": null, "refractive_index": 1.56, "principal_refractive_indices": [1.548, 1.566, 1.57], "birefringence": 0.021, "reflectance_below_the_gap": 0.048, "electronic_polarisability_Å3_per_formula_unit": 9.68, "static_permittivity_tensor": null, "electronic_permittivity_tensor": [[2.46, 0, 0], [0, 2.4, 0], [0, 0, 2.45]], "born_charges_e": [{"site": "Rb", "mean": 1.2, "tensor": [[1.18, 0, 0], [0, 1.22, 0], [0, -0.01, 1.21]]}, {"site": "Li", "mean": 1.04, "tensor": [[1.14, 0, 0], [0, 0.95, -0.03], [0, 0.01, 1.04]]}, {"site": "B1", "mean": 0.13, "tensor": [[0.06, 0, 0], [0, 0.15, -0.07], [0, -0.02, 0.16]]}, {"site": "B2", "mean": 0.19, "tensor": [[0.15, 0, 0], [0, 0.21, 0.05], [0, 0.03, 0.19]]}, {"site": "H1", "mean": -0.34, "tensor": [[-0.26, 0, 0], [0, -0.62, -0.01], [0, -0.03, -0.16]]}, {"site": "H2", "mean": -0.31, "tensor": [[-0.19, 0, 0], [0, -0.27, 0.19], [0, 0.15, -0.49]]}, {"site": "H3", "mean": -0.33, "tensor": [[-0.17, 0, 0], [0, -0.56, 0.05], [0, 0.04, -0.27]]}, {"site": "H4", "mean": -0.34, "tensor": [[-0.16, 0, 0], [0, -0.22, -0.04], [0, -0.06, -0.64]]}, {"site": "H5", "mean": -0.33, "tensor": [[-0.5, -0.1, -0.18], [-0.09, -0.22, -0.02], [-0.15, -0.04, -0.25]]}, {"site": "H6", "mean": -0.29, "tensor": [[-0.38, 0.1, -0.1], [0.11, -0.21, 0.07], [-0.12, 0.07, -0.27]]}], "infrared_active_frequencies_cm-1": [-70, 64, 65, 95, 118, 118, 138, 153, 160, 182, 197, 207, 226, 249, 272, 292, 296, 298, 318, 330, 355, 363, 409, 469, 495, 1095, 1097, 1124, 1125, 1127, 1129, 1134, 1135, 1194, 1202, 1244, 1244, 1254, 1283, 1333, 1334, 2354, 2356, 2374, 2377, 2379, 2387, 2391, 2408, 2416, 2424, 2438, 2439, 2456, 2456], "permittivity_that_each_adds": null, "other_optical_frequencies_cm-1": [-59, 60, 140, 178, 193, 297, 322, 366, 1124, 1127, 1257, 1283, 2374, 2456], "highest_polar_longitudinal_frequency_cm-1": 2467}, "ground_state": {"method": "r²SCAN", "program": "dft", "energy_above_hull_meV_per_atom": 9, "magnetic_order": "none"}, "notes_on_the_results": {"notes": ["The static permittivity is too unsure to count as a result. A vibration at Γ is imaginary, at 70i cm⁻¹, so in r²SCAN the crystal would distort, unless zero-point motion or heat holds it. The ions' response holds only at a minimum. Moving the atoms along the vibration at 70i cm⁻¹ would lower the space group to Cc. From the electrons and the real vibrations alone, the static permittivity would be 7.84 along a, 5.60 along b and 6.18 along c, with a mean of 6.54. That leaves out a polar vibration that came out imaginary or at zero, so a real crystal's value may be far higher for a field along that vibration's dipole.", "The lowest optical vibration's kinetic energy is 77% H and 21% Li, and the highest one's 91% H.", "By site, the lowest vibration's kinetic energy is 55% H5, 21% Li and 10% H1.", "The remaining notes are on the crystal's structure and ground state.", "The crystal lies 9 meV per atom above another structure of this formula, one built by analogy with a form of KLiB₂H₈, in space group Pnma."]}, "run_times": {"this_property": ["r²SCAN DFPT Γ-point phonons, permittivity and Born charges with their ground state (24 atoms, 45 k-points, 96-point k-mesh for the field's response in a reduced basis, 192-point k-mesh for the sum of the electric susceptibility): 3.4 min on 16 vCPUs (AMD EPYC)."]}}